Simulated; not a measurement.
{"formula": "WO3", "space_group": "Im-3", "property": "band gap", "method": {"name": "HSE06, without phonons or spin–orbit coupling, but for the values that name the coupling", "program": "dft", "known_error": "In our tests on 25 oxides of early transition metals to which it gave 2 to 4 eV, HSE06 missed the measured gap, mostly an edge of absorption, by 0.4 eV on average, and was usually too wide."}, "notes": ["HSE06's band edges were sought on its k-mesh, at points where the ground state's bands lie at or near their edges, and where its own levels pointed to a narrower gap. So a place that symmetry doesn't fix is usually taken from those bands, and is only rough.", "The change that spin–orbit coupling makes to the gap is from HSE06 made self-consistent with it.", "Coordinates of k are in the reciprocal axes of the conventional cell."], "caution": "The crystal's structure or ground state is in some doubt; see the notes after the results.", "structure": {"cell": {"a": 7.476}, "sites": [["W", "8c", 0.25, 0.25, 0.25], ["O", "24g", 0, 0.2159, 0.2802]], "relaxed_in": "r²SCAN", "starting_structure": "a calculated one from the Materials Project"}, "values": {"band_gap_eV": 2.07, "gap_type": "direct", "valence_top_at": "near k = (0.15, 0, 0)", "conduction_bottom_at": "near k = (0.15, 0, 0)", "least_direct_gap_eV": 2.07, "band_gap_with_spin_orbit_eV": 1.89, "least_direct_gap_with_spin_orbit_eV": 1.89}, "measured": ["Measured on WO3 (γ, monoclinic I): band gap 2.6 eV (298 K).", "Measured on WO3 (phase not stated): band gap 2.8 eV (orthorhombic).", "Measured on WO3 (P21/c): band gap 2.7 eV (indirect).", "Measured on WO3 (P21/c): smallest direct gap 3.5 eV (direct optical gap, photoelectrochemical)."], "ground_state": {"method": "r²SCAN", "program": "dft", "energy_above_hull_meV_per_atom": 41, "band_gap_eV": 1.28, "band_gap_with_spin_orbit_eV": 1.09, "magnetic_order": "none"}, "notes_on_the_results": {"notes": ["The conduction bands are as low at Γ, to within 0.01 eV.", "The remaining notes are on the crystal's structure and ground state.", "The crystal lies 41 meV per atom above another structure of this formula, a measured one (COD 2106293) in space group P-1."]}, "run_times": {"this_property": ["HSE06 single point with band energies, 2 runs (16 atoms): 14 s (3×3×3 k-mesh, bands at 2 k-points) and 28 s (5×5×5 k-mesh, bands at 4 k-points) on 16 vCPUs (AMD EPYC).", "HSE06+SOC single point with band energies (16 atoms, 3×3×3 k-mesh, bands at 2 k-points): 92 s on 16 vCPUs (AMD EPYC).", "Together these used 36 vCPU-minutes."]}}